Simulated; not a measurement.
{"formula": "TlScS2", "space_group": "P6_3/mmc", "property": "band gap", "method": {"name": "HSE06, without phonons or spin–orbit coupling, but for the values that name the coupling", "program": "dft", "known_error": "In our tests on 56 compounds of Tl, Pb or Bi, HSE06 without spin–orbit coupling missed the measured gap by 0.5 eV on average, and was usually too wide."}, "notes": ["The change that spin–orbit coupling makes to the gap is from HSE06 made self-consistent with it.", "In our tests on 16 gaps under 4 eV, HSE06 with the coupling was 0.2 eV narrower than measured on average, and it can be 1 eV narrower in an ionic crystal."], "structure": {"cell": {"a": 3.785, "c": 14.961}, "sites": [["Tl", "2c", "1/3", "2/3", 0.25], ["Sc", "2a", 0, 0, 0], ["S", "4f", "1/3", "2/3", 0.5945]], "relaxed_in": "r²SCAN", "starting_structure": "a calculated one from the Materials Project"}, "values": {"band_gap_eV": 1.44, "gap_type": "indirect", "valence_top_at": "Γ", "conduction_bottom_at": "M", "least_direct_gap_eV": 2.68, "least_direct_gap_at": "Γ", "band_gap_with_spin_orbit_eV": 1.27, "least_direct_gap_with_spin_orbit_eV": 2.66}, "measured": ["Measured: band gap 1.51 eV (optical)."], "ground_state": {"method": "r²SCAN", "program": "dft", "energy_above_hull_meV_per_atom": 0, "band_gap_eV": 1.2, "band_gap_with_spin_orbit_eV": 0.98, "magnetic_order": "none"}, "run_times": {"this_property": ["HSE06 single point with band energies, 2 runs (8 atoms): 8 s (50 k-points, bands at 2 k-points) and 19 s (98 k-points, bands at 6 k-points) on 16 vCPUs (AMD EPYC).", "HSE06+SOC single point with band energies (8 atoms, 50 k-points, bands at 2 k-points): 67 s on 16 vCPUs (AMD EPYC).", "Together these used 25 vCPU-minutes."]}}